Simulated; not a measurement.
{"step": "AlH(CH3)2* → Al(CH3)2* + H*", "covered_by": "(EtCp)*, 5 in the cell, or 3.0 a nm²", "abbreviations": {"EtCp": "ethylcyclopentadienyl, C7H9"}, "face": "NiAl(110)", "about": "Part of a network of reactions for the thermal atomic layer deposition of NiAl on itself. The slab was cut from the crystal at rev-vdW-DF2's lattice (a = 2.881 Å), and is 6.2 Å thick, with its lowest 50% of atoms held and Al and Ni outermost. In rev-vdW-DF2 it had the lowest surface energy of 8 endings of 5 low-index faces that aren't polar, each in its smallest cell, at chemical potentials midway between those of the film's equilibria with its two neighbouring solids. In rev-vdW-DF2's tests of this slab with Cl, CO and an adatom, a finer k-mesh than the energies' moved an energy of adsorption by up to 0.02 eV (1.2%), a wider cell (where the site was the same) by 0.01 eV (1.1%), and more held layers by 0.04 eV (2.9%), where the percentages are of those energies' mean size.", "method": "Plane-wave PAW DFT in our DFT code. rev-vdW-DF2 made the structures and vibrations, from starts that learned potentials proposed, and r²SCAN+rVV10, optB88-vdW and RPBE are single points on those structures. optB88-vdW is close kin to rev-vdW-DF2, so their agreement shows little. RPBE has no dispersion, so it binds large fragments too weakly, to the slab and to each other. A star marks what is adsorbed. Energies are electronic, with no zero-point energy unless they say so. PET-MAD ran with D3 dispersion. The slab is Al56Ni56, with its lowest 56 atoms held, in a cell of 1.64 nm² by 27.5 Å, with a dipole correction. Its k-mesh is 2×2 shifted for structures and 3×3 for energies, which are extrapolated from a Gaussian smearing of 0.2 eV. Each energy had a search for lower electronic states. rev-vdW-DF2's also tested for a magnet, and the other methods have spin only where it found one. In a bond or a structure the slab's atoms are marked (s) and the layer's (l), and z is from the slab's highest atom under the layer alone. Atoms count as bonded within 1.22 times the sum of their covalent radii plus 0.1 Å, and hollows of different stacking aren't told apart. Wavenumbers are with the slab held still, so by the reduced mass the stretch of a bond to one of its atoms is too low, by up to about half where that atom is much the lighter. The layer is held still too, so the stretch of a heavy atom's bond to one of its light atoms can be several times too low. The layer's copies are spectators, and whatever the equation names is added to them. Every structure has that same count, which stay whole on the slab but are arranged anew, and its energy is taken against the layer alone, as its own search arranged it, which needn't be the lowest way. What is added can squeeze the spectators into the rest of a small cell, which can cost more than on a wide face at this coverage. Only a metal atom that is added, bare or in a complex, may bond to spectators, and not if one of its ligands is their like. Any other bond to one counts as another species, and so as another step. Whether such a layer would form, or last at a process's temperature, isn't tested here. Each reactant and product is at its lowest found, in a cell of its own with the whole layer. But AlH(CH3)2* was sought by landing the free molecule, so a lower form may lie behind a barrier. A path may pass through such a form, and the values still count from the given one.", "the_layer_alone_in_rev-vdW-DF2": {"copies_by_their_bonds": {"C to 1 Al; C to 1 Al and 1 Ni; C to 1 Ni (×3)": 1, "C to 1 Al; C to 1 Ni": 1, "C to 1 Al": 1, "C to 1 Al; C to 1 Al and 1 Ni (×2); C to 1 Ni (×2)": 1, "C to 1 Al (×2); C to 1 Ni": 1}}, "search": "The learned potential PET-MAD began 18 scans and 40 guesses with the bonds half made, tried tops in 64 further arrangements of the spectators, and refined the lowest. Another search began from a low pose of AlH(CH3)2* that DFT had relaxed. DFT tried only the lowest few paths, and a lower one may exist. Moves between sites, of the spectators too, are taken to be faster than the step.", "known_errors": ["Against 15 barriers of small molecules on Ru, Rh, Ir and NiAl, derived from measurements (three are those of functionals that match molecular beams, one of them RPBE), the mean absolute error was 0.41 eV (46% of the mean size) in rev-vdW-DF2, 0.50 (55%) in r²SCAN+rVV10, 0.35 (39%) in optB88-vdW and 0.16 (18%) in RPBE. On average rev-vdW-DF2 put the 7 from the gas 0.56 eV (77%) too low, the 5 splittings on the surface 0.29 eV (31%) too low and the 3 recombinations 0.28 eV (22%) too high. In rev-vdW-DF2, 29 differences between them of over 0.2 eV (0.87 on average) were 58% off, and 86% had the right sign. So rev-vdW-DF2 missed our pass mark (0.2 eV and 25%, with differences under 50% off and 85% right in sign). RPBE met it. Trends between faces are barely tested. No measured case had a halogen, a precursor or a large ligand, or was on Mo or a silicide.", "In all 26 whole reactions that were checked against tabulated enthalpies (of metal halides, carbonyls and RuO₄), all four methods put the way from the gaseous precursor to the film too far uphill, by a mean 1.6 to 1.9 eV a molecule (47% to 57% of the mean size). Their spread doesn't show this error, and how it's shared among the steps is unknown.", "That check is of clean faces. Among spectators only two values were checked, water's binding among O on Ru and CO's barrier to burning among O on Rh (with 0.44 of a layer, against the measured 0.5), and the mean absolute error was 0.18 eV (20% of the mean size) in rev-vdW-DF2, 0.33 (37%) in r²SCAN+rVV10, 0.18 (21%) in optB88-vdW and 0.27 (30%) in RPBE. These are too few for a pass.", "A lower arrangement may exist. A fragment that is no step's reactant has seldom had such a start.", "Of 161 random states and tops on covered faces, a search twice as long from another seed found one lower by over 0.1 eV for 29 (18%), by 1.12 eV at most, and only a higher one for 25. It found one for 1 of the 2 that had none.", "In 14 random cases with no spin in the narrower cells, VASP's r²SCAN+rVV10 gave the saddles' heights over their two ends within 0.008 eV of this program's on average (1.0% of their mean size), and 0.04 eV at worst."], "outcome": "The top is a saddle that was converged on DFT's forces, with a negative curvature along its mode. DFT relaxations from its two sides gave the structures before and after it. Those could stop at 0.05 eV/Å, so either may be a shelf and no true minimum.", "top_above_the_reactants_eV": {"covered": {"rev-vdW-DF2": 0.18, "r²SCAN+rVV10": 0.23, "optB88-vdW": 0.2, "RPBE": 0.16, "range": "0.07 eV, 36% of their mean size (0.05 eV without RPBE)"}, "clean": {"rev-vdW-DF2": 0.06, "r²SCAN+rVV10": 0.05, "optB88-vdW": 0.08, "RPBE": 0.06}}, "top_above_the_free_molecule_eV": {"covered": {"rev-vdW-DF2": -1.09, "r²SCAN+rVV10": -1.35, "optB88-vdW": -1.08, "RPBE": -0.27, "range": "1.08 eV, 114% of their mean size (0.27 eV without RPBE)", "signs": "agree"}, "clean": {"rev-vdW-DF2": -1.72, "r²SCAN+rVV10": -2.04, "optB88-vdW": -1.64, "RPBE": -1.01}}, "top_above_the_products_eV": {"covered": {"rev-vdW-DF2": 0.09, "r²SCAN+rVV10": 0.18, "optB88-vdW": 0.04, "RPBE": 0.22, "range": "0.18 eV, 136% of their mean size (0.14 eV without RPBE)"}, "clean": {"rev-vdW-DF2": 0.17, "r²SCAN+rVV10": 0.19, "optB88-vdW": 0.15, "RPBE": 0.17}}, "reaction_energy_eV": {"covered": {"rev-vdW-DF2": 0.08, "r²SCAN+rVV10": 0.05, "optB88-vdW": 0.17, "RPBE": -0.06, "range": "0.23 eV, of values near zero (0.12 eV without RPBE)", "signs": "differ, but only by RPBE's"}, "clean": {"rev-vdW-DF2": -0.1, "r²SCAN+rVV10": -0.14, "optB88-vdW": -0.07, "RPBE": -0.11}}, "rise_of_the_top_from_the_clean_face_eV": {"rev-vdW-DF2": 0.63, "r²SCAN+rVV10": 0.69, "optB88-vdW": 0.56, "RPBE": 0.74, "range": "0.18 eV, 27% of their mean size (0.13 eV without RPBE)", "signs": "agree"}, "rates": {"about": "By transition-state theory, at kT/h over the highest in free energy of the top and the two sides, with no tunnelling, diffusion or count of equivalent paths. Where two fragments meet, a constant is per site, and is to be multiplied by both coverages. The adsorbate's atoms vibrate harmonically on a rigid slab, with imaginary modes and those under 50 cm⁻¹ raised to that, which understates the entropy of what is loosely bound. They leave out the layer's own vibrations and the entropy of its arrangements.", "°C": [200, 300, 400], "forward": {"rev-vdW-DF2_zero_point_change_to_the_top_eV": -0.06, "rev-vdW-DF2_prefactor_over_the_top_at_300_°C_per_s": "1.5e+13", "log10_rate_constant_per_s": {"rev-vdW-DF2": [11.9, 12.2, 12.4], "r²SCAN+rVV10": [11.4, 11.7, 12.0], "optB88-vdW": [11.6, 11.9, 12.2], "RPBE": [12.1, 12.3, 12.5], "range": [0.7, 0.6, 0.5], "range_without_RPBE": [0.5, 0.5, 0.4]}}, "backward": {"rev-vdW-DF2_zero_point_change_to_the_top_eV": -0.04, "rev-vdW-DF2_prefactor_over_the_top_at_300_°C_per_s": "1.0e+13", "log10_rate_constant_per_s": {"rev-vdW-DF2": [12.3, 12.5, 12.6], "r²SCAN+rVV10": [11.4, 11.7, 12.0], "optB88-vdW": [12.9, 13.0, 13.0], "RPBE": [11.0, 11.4, 11.7], "range": [1.9, 1.6, 1.3], "range_without_RPBE": [1.5, 1.3, 1.0]}}, "from_the_gas": {"about": "Of an ideal gas that is trapped at every collision, and then either leaves or takes this step, on 15 sites a nm². It assumes a free way to where the path begins, which may be a ready hole in the layer, so the real chance may be orders of magnitude lower.", "collisions_per_site_and_s_at_10_Pa": [11000.0, 9600.0, 8900.0], "log10_chance_per_collision_if_the_way_in_is_free": {"rev-vdW-DF2": [0.0, 0.0, 0.0], "r²SCAN+rVV10": [0.0, 0.0, 0.0], "optB88-vdW": [0.0, 0.0, 0.0], "RPBE": [-3.3, -3.6, -3.8], "range": [3.3, 3.6, 3.8], "range_without_RPBE": [0.0, 0.0, 0.0]}}}, "in_rev-vdW-DF2": {"apart": {"AlH(CH3)2*": "Al to 2 Al and 2 Ni; H to 1 Ni", "Al(CH3)2*": "Al to 2 Al and 2 Ni", "H*": "H to 1 Al and 2 Ni"}, "along_the_path": {"before": {"eV_against_the_top_on_the_structures_mesh": -0.14, "parting_Al1–H10_Å": 1.89, "bonded": "Al to 2 Al and 2 Ni; H to 1 Ni"}, "top": {"eV_against_the_top_on_the_structures_mesh": 0.0, "parting_Al1–H10_Å": 2.81, "bonded": "Al to 2 Al and 2 Ni; H to 1 Al and 1 Ni"}, "after": {"eV_against_the_top_on_the_structures_mesh": -0.07, "parting_Al1–H10_Å": 3.35, "bonded": "Al to 2 Al and 2 Ni; H to 1 Al and 2 Ni"}}, "at_the_top": {"bonds_to_the_slab_Å": {"Al1–Ni(s)": [2.45, 2.57], "Al1–Al(s)": [2.85, 3.06], "H10–Ni(s)": [1.56], "H10–Al(s)": [1.96]}, "own_bonds_Å": {"Al1–C2": 2.0, "Al1–C6": 2.02}, "bader_charge_e": 0.05, "bader_charges_e": {"Al1": 1.92, "C2": -0.68, "C6": -0.68}, "work_function_eV": {"the_layer_alone": 3.74, "with_it": 3.92}, "wavenumbers_cm-1": "267i 101 106 139 148 158 188 196 256 274 532 562 578 596 620 627 715 1151 1169 1380 1389 1401 1414 1576 2885 2921 2954 2977 2984 3035", "to_the_nearest_spectators_Å": ["H5–H(l) 2.02", "H5–H(l) 2.13", "H9–H(l) 2.22"], "structure_Å": "Al1 0.00 0.00 1.77; C2 0.91 -0.79 3.38; H3 1.83 -0.23 3.61; H4 0.22 -0.63 4.23; H5 1.17 -1.86 3.38; C6 -1.34 1.19 2.71; H7 -0.88 1.69 3.57; H8 -2.07 0.45 3.11; H9 -1.95 1.92 2.15; H10 2.08 1.59 0.76; Al(s) 1.43 -1.73 -0.32; Al(s) -1.01 1.65 -0.33; Ni(s) -0.86 -0.84 -0.37; Ni(s) 1.30 0.76 -0.31; Al(s) 1.50 3.21 -0.18; H(l) 2.72 -2.02 2.10; H(l) 0.46 -3.30 1.98; H(l) -3.89 2.41 3.08"}}, "notes": ["Some of the clean face's values are from a cell of another width."], "doubts": ["The barrier to getting through the layer from the gas has no estimate here, and may be what limits this step."], "run_times": ["a search for a fragment's layers with the learned potential PET-MAD (256 atoms): 5,318 s on 16 vCPUs (AMD EPYC).", "anneals by molecular dynamics, and relaxations with a learned potential, and not DFT (192 atoms): 163 s on one shared H100.", "relaxations with a learned potential, and not DFT (192 atoms): 3 s on one shared H100.", "rev-vdW-DF2 relaxation of a slab in our DFT code, 5 runs (192 atoms): 376 to 1,051 s each on 16 vCPUs (AMD EPYC, Intel Xeon).", "rev-vdW-DF2 single point on a slab in our DFT code, with a search for lower electronic states, 3 runs (192 atoms): 77 to 660 s each on 16 vCPUs (AMD EPYC).", "a search for a fragment's poses with the learned potential PET-MAD (122 atoms): 1,419 s on 16 vCPUs (AMD EPYC).", "a search for a step's saddles with the learned potential PET-MAD, 3 runs (122 to 202 atoms): 492 to 2,305 s each on 16 vCPUs (AMD EPYC, Intel Xeon).", "a search for a fragment's poses among spectators with the learned potential PET-MAD (202 atoms): 3,388 s on 16 vCPUs (AMD EPYC).", "rev-vdW-DF2 search for a saddle and its ends in our DFT code, with the learned potential PET-MAD choosing the steps, 2 runs (202 atoms): 1,249 to 3,141 s each on 16 vCPUs (AMD EPYC, Intel Xeon).", "r²SCAN+rVV10 single point on a slab in our DFT code, with a search for lower electronic states (192 atoms): 382 s on 16 vCPUs (AMD EPYC).", "optB88-vdW single point on a slab in our DFT code, with a search for lower electronic states (192 atoms): 108 s on 16 vCPUs (AMD EPYC).", "RPBE single point on a slab in our DFT code, with a search for lower electronic states (192 atoms): 93 s on 16 vCPUs (AMD EPYC).", "rev-vdW-DF2 single point on a slab in our DFT code, with a search for lower electronic states (202 atoms): 576 s on 32 vCPUs (AMD EPYC).", "r²SCAN+rVV10 single point on a slab in our DFT code, with a search for lower electronic states (202 atoms): 199 s on 32 vCPUs (AMD EPYC).", "optB88-vdW single point on a slab in our DFT code, with a search for lower electronic states (202 atoms): 128 s on 32 vCPUs (AMD EPYC).", "RPBE single point on a slab in our DFT code, with a search for lower electronic states (202 atoms): 134 s on 32 vCPUs (Intel Xeon).", "rev-vdW-DF2 force constants of an adsorbate by finite differences in our DFT code, 2 runs (202 atoms): 863 to 959 s each on 16 vCPUs (AMD EPYC)."]}